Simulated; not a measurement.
{"material": "amorphous Si₀.₇Al₀.₃O₀.₇₄N₀.₇₄ on monolayer MoS₂", "family": "amorphous insulators on monolayer channels", "design": {"channel": "MoS2", "host": "Si", "guest": "Al", "share": 0.3, "nitrogen": 0.5}, "what": "one cell of amorphous Si₀.₇Al₀.₃O₀.₇₄N₀.₇₄", "formula": "Al15N37O37Si35", "method": "Quenched from the melt with the learned potential PET-MAD, which also gave the vibrations, and relaxed with its cell in r²SCAN (our DFT code). The gap with vibrations is from one snapshot, so its difference from the gap at rest is noisy. A gap is at Γ. It passes over one filled level for every 20 anions, and up to as many empty ones that are spread over fewer than ten atoms. The optical permittivity is from r²SCAN in VASP.", "check_against_measurements": {"summary": "This method failed its check, against 20 barriers for holes by photoemission on MoS₂ and WS₂ of one or more layers. A change of insulator was 1.31 eV off (root mean square), where 0.5 was allowed and predicting no change gives 1.28. The values were 1.0 eV off, and the worst, one each of TiO₂ and ZnO, 2.5 eV. Three changes of channel on silica were 0.95 eV off, against 0.57. Six conduction edges by internal photoemission were from 0.4 eV too low to 1.4 eV too high. These figures are from before hydrogen was tethered to the anions in the melt. The channel's gap, which the barrier for electrons subtracts, is unchecked, as are the density, the permittivity and the bonds.", "properties": {}}, "caveats": ["By our own rule, a cell is partly crystallised if its cations' strongest Bragg peak is over half a perfect crystal's. Glassy ones have 0.15 to 0.4 of it, and some lie between.", "The hybrid's gaps of these glasses can miss those of real films by about 2 eV either way. Silica's is 9.9 eV against a measured 8.9 (Afanas'ev and Stesmans, 2000)."], "quench_ps": 13.8, "partly_crystallised": false, "density_g_cm3": 2.616, "optical_permittivity_zz": 3.066, "gap_ev": {"r2scan": 3.53, "hse06": 4.434, "dielectric_dependent_pbe0": 5.847, "dielectric_dependent_pbe0_with_vibrations": 5.482}, "cations": {"Al": {"anions_around": 4.0, "median_bond_angstrom": 1.845}, "Si": {"anions_around": 4.0, "median_bond_angstrom": 1.697}}, "largest_force_left_ev_angstrom": 0.048, "structure_from_learned_potential": {"lattice_angstrom": [[11.679, 0.0, 0.0], [0.0, 11.679, 0.0], [0.0, 0.0, 11.679]], "sites_fractional": [["Si", 0.5053, 0.7054, 0.3255], ["O", 0.8679, 0.2453, 0.1627], ["O", 0.3547, 0.7685, 0.5948], ["N", 0.19, 0.0777, 0.6309], ["Si", 0.7595, 0.2004, 0.5238], ["Al", 0.561, 0.6924, 0.926], ["N", 0.0502, 0.7777, 0.538], ["Si", 0.4956, 0.0567, 0.4868], ["Si", 0.5687, 0.31, 0.1551], ["Si", 0.3117, 0.167, 0.6396], ["Si", 0.5577, 0.0768, 0.0182], ["N", 0.2265, 0.4055, 0.0327], ["O", 0.0211, 0.188, 0.7553], ["N", 0.4494, 0.3919, 0.1272], ["O", 0.0453, 0.7585, 0.3088], ["Si", 0.813, 0.4703, 0.8319], ["Si", 0.8212, 0.6934, 0.8249], ["N", 0.438, 0.6192, 0.4339], ["Al", 0.2107, 0.9365, 0.223], ["Si", 0.3238, 0.6589, 0.5206], ["N", 0.8908, 0.7717, 0.7207], ["Si", 0.4118, 0.8913, 0.9105], ["O", 0.1255, 0.3932, 0.8073], ["N", 0.1863, 0.9277, 0.3791], ["N", 0.4761, 0.798, 0.9981], ["O", 0.1136, 0.9707, 0.0865], ["O", 0.6544, 0.0438, 0.9284], ["Si", 0.9975, 0.6485, 0.9718], ["O", 0.5878, 0.7499, 0.6375], ["N", 0.2106, 0.0873, 0.8937], ["Si", 0.8891, 0.398, 0.6024], ["N", 0.737, 0.0813, 0.2659], ["N", 0.612, 0.4435, 0.3956], ["Si", 0.2213, 0.5441, 0.0745], ["O", 0.6181, 0.7622, 0.3954], ["O", 0.704, 0.9483, 0.617], ["O", 0.7092, 0.7414, 0.9161], ["N", 0.4375, 0.8066, 0.2493], ["N", 0.8454, 0.1859, 0.9079], ["Al", 0.7366, 0.4929, 0.482], ["Si", 0.6132, 0.6198, 0.7013], ["N", 0.0694, 0.93, 0.8464], ["N", 0.6745, 0.417, 0.1654], ["Si", 0.6192, 0.1277, 0.3316], ["Si", 0.4733, 0.5371, 0.1158], ["Si", 0.2965, 0.4131, 0.5476], ["Si", 0.4616, 0.9496, 0.2341], ["Al", 0.2148, 0.5474, 0.3445], ["Al", 0.9703, 0.0051, 0.1138], ["Si", 0.795, 0.0509, 0.9265], ["O", 0.3639, 0.2301, 0.9899], ["N", 0.5176, 0.0226, 0.3443], ["O", 0.2232, 0.6836, 0.4205], ["N", 0.1293, 0.1796, 0.4025], ["N", 0.8086, 0.1543, 0.6572], ["Al", 0.3632, 0.7647, 0.1062], ["O", 0.2121, 0.7901, 0.1653], ["O", 0.2782, 0.5489, 0.5913], ["Si", 0.7079, 0.4994, 0.0479], ["Al", 0.7999, 0.7564, 0.0584], ["N", 0.2494, 0.3029, 0.6215], ["N", 0.9144, 0.7666, 0.9323], ["O", 0.7666, 0.3437, 0.541], ["N", 0.7405, 0.5825, 0.7629], ["Al", 0.7307, 0.9586, 0.1711], ["Al", 0.6601, 0.8386, 0.5297], ["O", 0.6126, 0.5411, 0.5827], ["Al", 0.7655, 0.7391, 0.3379], ["Si", 0.8825, 0.2217, 0.7716], ["N", 0.1202, 0.5742, 0.9662], ["O", 0.2781, 0.2546, 0.2044], ["N", 0.3524, 0.6078, 0.0852], ["O", 0.911, 0.5724, 0.8762], ["Si", 0.5138, 0.4989, 0.4811], ["N", 0.84, 0.975, 0.811], ["Si", 0.1192, 0.8051, 0.4221], ["O", 0.7876, 0.6056, 0.0813], ["Si", 0.461, 0.8391, 0.653], ["Al", 0.868, 0.2981, 0.0195], ["N", 0.5489, 0.6013, 0.2294], ["Si", 0.8135, 0.0071, 0.6704], ["Si", 0.3437, 0.1428, 0.883], ["O", 0.9215, 0.956, 0.5972], ["O", 0.5681, 0.9871, 0.1313], ["Si", 0.8626, 0.1533, 0.2684], ["N", 0.8344, 0.982, 0.049], ["Al", 0.1107, 0.3035, 0.69], ["Al", 0.1171, 0.0619, 0.7634], ["O", 0.5766, 0.559, 0.0121], ["Al", 0.2324, 0.2757, 0.3414], ["N", 0.8704, 0.3697, 0.745], ["Si", 0.0104, 0.2294, 0.4591], ["O", 0.3417, 0.9944, 0.1806], ["N", 0.7668, 0.8119, 0.2021], ["N", 0.2485, 0.4152, 0.407], ["O", 0.865, 0.5239, 0.5529], ["Si", 0.1108, 0.4211, 0.9392], ["O", 0.5622, 0.2412, 0.2739], ["O", 0.5172, 0.6252, 0.7972], ["Si", 0.9233, 0.8138, 0.5796], ["O", 0.5096, 0.9229, 0.5452], ["O", 0.4364, 0.0364, 0.9546], ["O", 0.998, 0.7004, 0.105], ["N", 0.8749, 0.195, 0.4143], ["Si", 0.3244, 0.3159, 0.0889], ["N", 0.4363, 0.8907, 0.7753], ["O", 0.9974, 0.3669, 0.9938], ["N", 0.7625, 0.41, 0.9521], ["Al", 0.2092, 0.0544, 0.4771], ["O", 0.9672, 0.0632, 0.2455], ["O", 0.7628, 0.5825, 0.3407], ["Si", 0.9414, 0.8691, 0.8264], ["O", 0.8071, 0.7863, 0.4858], ["O", 0.2777, 0.8742, 0.9644], ["N", 0.0081, 0.3264, 0.5645], ["N", 0.394, 0.1683, 0.7561], ["Si", 0.6532, 0.5102, 0.2772], ["O", 0.4369, 0.4065, 0.5443], ["Si", 0.1685, 0.9622, 0.9487], ["Si", 0.1017, 0.704, 0.1966], ["N", 0.1576, 0.5715, 0.2066], ["O", 0.5816, 0.2076, 0.0586], ["N", 0.368, 0.119, 0.5063], ["N", 0.6309, 0.1443, 0.4791]]}, "structure_after_r2scan": {"lattice_angstrom": [[11.684, -0.12, -0.089], [-0.12, 11.702, 0.09], [-0.089, 0.09, 11.601]], "sites_fractional": [["Si", 0.5051, 0.7036, 0.3246], ["O", 0.8638, 0.2513, 0.1635], ["O", 0.3591, 0.7647, 0.5962], ["N", 0.1919, 0.0717, 0.632], ["Si", 0.7614, 0.2024, 0.5215], ["Al", 0.5576, 0.6944, 0.9228], ["N", 0.0506, 0.7771, 0.5417], ["Si", 0.4943, 0.0593, 0.4858], ["Si", 0.5677, 0.3107, 0.1526], ["Si", 0.3121, 0.1644, 0.6403], ["Si", 0.5581, 0.0778, 0.0175], ["N", 0.2229, 0.4044, 0.0352], ["O", 0.0241, 0.1914, 0.7555], ["N", 0.4484, 0.391, 0.1255], ["O", 0.045, 0.7525, 0.3115], ["Si", 0.8125, 0.4703, 0.8307], ["Si", 0.819, 0.6941, 0.8257], ["N", 0.4375, 0.617, 0.4337], ["Al", 0.2113, 0.9324, 0.2228], ["Si", 0.3265, 0.6557, 0.5225], ["N", 0.8882, 0.7741, 0.721], ["Si", 0.4112, 0.8905, 0.9111], ["O", 0.1254, 0.4017, 0.8051], ["N", 0.1868, 0.9252, 0.3792], ["N", 0.4739, 0.7956, 0.9989], ["O", 0.1134, 0.9688, 0.0882], ["O", 0.6536, 0.0461, 0.9283], ["Si", 0.9951, 0.6478, 0.9739], ["O", 0.5902, 0.7525, 0.6376], ["N", 0.2115, 0.0874, 0.8939], ["Si", 0.8918, 0.4014, 0.6012], ["N", 0.7368, 0.0802, 0.2648], ["N", 0.6104, 0.4434, 0.3965], ["Si", 0.218, 0.5415, 0.0796], ["O", 0.6192, 0.7621, 0.3945], ["O", 0.7081, 0.9522, 0.6074], ["O", 0.7069, 0.7419, 0.9135], ["N", 0.4366, 0.8054, 0.2497], ["N", 0.8461, 0.1868, 0.9074], ["Al", 0.7366, 0.4949, 0.4823], ["Si", 0.6128, 0.6207, 0.7004], ["N", 0.0662, 0.9321, 0.8484], ["N", 0.6725, 0.4192, 0.1653], ["Si", 0.6202, 0.1266, 0.3294], ["Si", 0.4719, 0.5365, 0.1153], ["Si", 0.3001, 0.4094, 0.5499], ["Si", 0.4609, 0.9482, 0.2335], ["Al", 0.2175, 0.5441, 0.3478], ["Al", 0.9709, 0.0054, 0.1135], ["Si", 0.7941, 0.0513, 0.925], ["O", 0.3618, 0.2317, 0.9891], ["N", 0.5159, 0.0227, 0.3438], ["O", 0.2225, 0.6808, 0.4244], ["N", 0.1275, 0.1792, 0.4054], ["N", 0.8126, 0.1558, 0.6551], ["Al", 0.3616, 0.7622, 0.1068], ["O", 0.2107, 0.7866, 0.1663], ["O", 0.2811, 0.544, 0.5929], ["Si", 0.7058, 0.5, 0.0454], ["Al", 0.7997, 0.7571, 0.0585], ["N", 0.2495, 0.3, 0.625], ["N", 0.9124, 0.7661, 0.9337], ["O", 0.7695, 0.3455, 0.5374], ["N", 0.7394, 0.5827, 0.7629], ["Al", 0.7309, 0.9577, 0.1704], ["Al", 0.6615, 0.8396, 0.5266], ["O", 0.6138, 0.5441, 0.5816], ["Al", 0.7672, 0.7393, 0.3388], ["Si", 0.8852, 0.2235, 0.7714], ["N", 0.1169, 0.5745, 0.97], ["O", 0.2798, 0.2501, 0.2062], ["N", 0.3498, 0.6055, 0.089], ["O", 0.9099, 0.5737, 0.8763], ["Si", 0.5139, 0.497, 0.4812], ["N", 0.8377, 0.9759, 0.8101], ["Si", 0.1196, 0.8019, 0.4247], ["O", 0.7876, 0.6059, 0.0786], ["Si", 0.4644, 0.8392, 0.6537], ["Al", 0.8648, 0.2999, 0.0182], ["N", 0.5484, 0.6019, 0.2287], ["Si", 0.8166, 0.009, 0.6675], ["Si", 0.345, 0.1435, 0.8827], ["O", 0.9261, 0.9583, 0.599], ["O", 0.5679, 0.9865, 0.1313], ["Si", 0.8623, 0.1554, 0.2671], ["N", 0.8341, 0.9812, 0.0482], ["Al", 0.1121, 0.3098, 0.6909], ["Al", 0.1164, 0.0628, 0.763], ["O", 0.574, 0.5596, 0.0103], ["Al", 0.2375, 0.271, 0.3448], ["N", 0.8714, 0.3716, 0.7444], ["Si", 0.0114, 0.2318, 0.4601], ["O", 0.3414, 0.9915, 0.1781], ["N", 0.7679, 0.812, 0.2016], ["N", 0.2556, 0.4113, 0.4068], ["O", 0.867, 0.5275, 0.5529], ["Si", 0.1094, 0.4241, 0.9383], ["O", 0.564, 0.2401, 0.2718], ["O", 0.5154, 0.6243, 0.7937], ["Si", 0.9252, 0.8161, 0.5809], ["O", 0.5091, 0.9252, 0.5458], ["O", 0.4356, 0.0363, 0.9553], ["O", 0.9964, 0.6965, 0.1075], ["N", 0.8754, 0.197, 0.4135], ["Si", 0.3222, 0.3143, 0.089], ["N", 0.4418, 0.8892, 0.7766], ["O", 0.9944, 0.3679, 0.9884], ["N", 0.7592, 0.4101, 0.9511], ["Al", 0.2074, 0.0514, 0.4776], ["O", 0.9666, 0.0686, 0.2425], ["O", 0.7625, 0.5837, 0.3412], ["Si", 0.938, 0.8708, 0.8273], ["O", 0.8088, 0.7883, 0.4859], ["O", 0.2763, 0.8742, 0.9635], ["N", 0.0096, 0.3318, 0.5623], ["N", 0.3972, 0.1663, 0.756], ["Si", 0.6515, 0.5105, 0.2768], ["O", 0.4402, 0.405, 0.5511], ["Si", 0.1684, 0.9625, 0.9499], ["Si", 0.1007, 0.6994, 0.1999], ["N", 0.1544, 0.5676, 0.2108], ["O", 0.5805, 0.2087, 0.0566], ["N", 0.3667, 0.1205, 0.5042], ["N", 0.6315, 0.1457, 0.4774]]}, "run_times": ["r²SCAN and HSE06 on the channel in our DFT code, 2 runs (3 to 12 atoms): 8 to 30 s each on 16 vCPUs (AMD EPYC, Intel Xeon).", "melt, quench and vibrations of the glass with PET-MAD, 6 runs (124 atoms): 2,562 to 3,800 s each on 4 vCPUs (AMD EPYC).", "r²SCAN relaxation of the glass in our DFT code, 6 runs (124 atoms): 82 to 322 s each on 16 vCPUs (AMD EPYC, Intel Xeon).", "levels of the glass in our DFT code, once with HSE06 and twice with dielectric-dependent PBE0, 6 runs (124 atoms): 240 to 288 s each on 16 vCPUs (AMD EPYC).", "melt and quench of the film with PET-MAD, 16 runs (150 atoms): 2,241 to 3,450 s each on 4 vCPUs (AMD EPYC).", "relaxation of the sheet on the film with PET-MAD and D3, 16 runs (186 atoms): 435 to 943 s each on 4 vCPUs (AMD EPYC).", "r²SCAN+rVV10 relaxation of the stack in our DFT code, 16 runs (186 atoms): 49 to 140 s each on 16 vCPUs (AMD EPYC, Intel Xeon)."]}